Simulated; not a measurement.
{"formula": "Ca2PuO5", "space_group": "C2/c", "property": "relaxed structure and formation energy", "method": {"name": "r²SCAN+U (U = 1 eV on Pu)", "program": "dft", "known_error": "On 18 oxides and halides of Np and Pu in our tests, each left out of the fit of its elements' energies, it missed measured formation enthalpies by 0.04 eV per atom on average, but, partly against estimated enthalpies, it put some halides 0.05 to 0.27 too low."}, "notes": ["A learned potential took the relaxation's first steps, and DFT finished it. No distortion of lower symmetry was looked for, except any that an order of spins or orbitals brings, so the crystal may be unstable against one.", "The values with spin–orbit coupling rest on a further run, with no atom moved and the spins started along c. All the others leave it out.", "The hull is built from a list of measured and predicted phases of these elements, in the same method. Most of those were relaxed by a learned potential and then loosely by DFT, which in a few left the potential's cell as it was.", "The energies of the metals with a U, and of O₂, F₂ and Cl₂, each have a shift that is fitted to measured formation enthalpies.", "The density takes Pu's mass number as 244.", "A label such as O1 counts that element's sites, in the structure's order.", "The formation energy is relative to fcc Ca, Pu's fitted energy and O₂'s fitted energy.", "The moments on plutonium are the spins alone, without the orbital moment, which opposes the spin and is usually as large or larger. The real moments on plutonium, and their order, may be quite different, or they may vanish.", "Plutonium has no stable isotope, so this crystal is radioactive.", "Its gap is called direct or indirect in the zone of the magnetic cell, which is twice as large as the crystal's primitive cell and folds its bands.", "The formation energy isn't corrected for spin–orbit coupling.", "In our tests on NpO₂ and PuO₂, the gap in r²SCAN+U was 0.9 to 1.4 eV too narrow (against the measured gaps in McCleskey et al., J. Appl. Phys. 113, 013515, 2013).", "With spin–orbit coupling a gap in r²SCAN+U is usually too narrow, so it needn't be nearer the real one than the gap without.", "r²SCAN+U can choose the wrong magnetic order, or give one to a crystal that really has none."], "caution": "Some of these results are doubtful; see the notes after them.", "structure": {"cell": {"a": 11.896, "b": 5.606, "c": 7.935, "beta": 114.99}, "sites": [["Ca", "8f", 0.1366, 0.4986, 0.2569], ["Pu", "4a", 0, 0, 0], ["O", "4e", 0, 0.1892, 0.25], ["O", "8f", 0.0706, 0.3086, 0.9598], ["O", "8f", 0.1664, 0.1406, 0.6444]], "relaxed_in": "r²SCAN+U (U = 1 eV on Pu)", "before_relaxation": {"source": "a calculated one from the Alexandria database", "space_group": "C2/c", "cell": {"a": 11.993, "b": 5.625, "c": 7.969, "beta": 114.15}, "sites": [["Ca", "8f", 0.138, 0.4988, 0.2563], ["Pu", "4a", 0, 0, 0], ["O", "4e", 0, 0.1817, 0.25], ["O", "8f", 0.0721, 0.3083, 0.9606], ["O", "8f", 0.1667, 0.1399, 0.6422]]}}, "values": {"formation_energy_eV_per_atom": -3.07, "energy_above_hull_meV_per_atom": 21, "band_gap_eV": 1.63, "gap_is_direct": false, "least_direct_gap_eV": 1.64, "density_g_per_cm3": 5.6, "volume_Å3_per_atom": 14.99, "magnetic_order": "antiferromagnetic", "kind_of_order_is_decided_in_this_method": true, "net_moment_μB_per_formula_unit": 0.0, "band_gap_with_spin_orbit_eV": 1.42, "dimensions_of_bonding": 3, "is_polar": false, "nearest_neighbours_Å": {"Pu–O": 1.98, "Ca–O": 2.27}, "neighbours": {"Ca": "6 O at 2.27 to 2.57 Å", "Pu": "6 O (2 at 1.98, 2 at 2.01 and 2 at 2.25 Å) [PuO₆ octahedron, uneven bonds, angles 84 to 96°]", "O1": "2 Pu at 2.25 Å and 2 Ca at 2.36 Å", "O2": "1 Pu at 2.01 Å and 3 Ca (1 at 2.33, 1 at 2.40 and 1 at 2.57 Å)", "O3": "1 Pu at 1.98 Å and 2 Ca at 2.27 and 2.30 Å"}, "shortest_distances_of_other_pairs_Å": {"Ca–Ca": 3.2, "Ca–Pu": 3.44, "Pu–Pu": 3.97}, "lowest_mixture_of_other_formulas": [{"formula": "Ca3PuO6", "space_group": "R-3", "share_of_atoms": 0.625, "formation_energy_eV_per_atom": -3.153, "structure_is_by_analogy": true}, {"formula": "Ca2Pu2O7", "space_group": "P-1", "share_of_atoms": 0.344, "formation_energy_eV_per_atom": -3.259, "structure_is_by_analogy": true}, {"formula": "O2", "share_of_atoms": 0.031}], "energy_above_that_mixture_meV_per_atom": 21}, "notes_on_the_results": {"notes": ["Through its 6 O, Ca shares a face with 1 Ca, edges with 1 Ca and 2 Pu, and corners with 4 Ca (Ca–O–Ca 114 to 118°) and 3 Pu. Through its 6 O, Pu shares edges with 4 Ca, and corners with 6 Ca and 2 Pu (Pu–O–Pu 124°).", "Another structure of this formula, one built by analogy in space group P2_1/c, lies 21 meV per atom below the crystal. That structure has a formation energy of −3.091 eV per atom and 14.3 Å³ per atom, and is listed with 32 atoms in its primitive cell. On its own mesh of k-points, that structure's gap is 1.4 eV in r²SCAN+U (a full calculation may find another magnetic order, and a gap that differs by about 1 eV).", "Occupations of the f shells' natural orbitals, out of 1 for each spin, with U = 1 eV on Pu: Pu, majority 0.99, 0.98, 0.53, 0.48, 0.25, 0.22, 0.17 and minority 0.33, 0.30, 0.20, 0.16, 0.13, 0.08, 0.00. These 5f orbitals are found without spin–orbit coupling, which would mix them, so the real states are combinations of them.", "The electrons with a U may settle in several states, and this is the lowest that a search found in this cell.", "Its band edges weren't searched for again with spin–orbit coupling, so its gap with that may be too wide."]}, "run_times": {"relaxation_and_ground_state": ["The learned potential PET-OMat, first guess at the structure, which DFT may not use (16 atoms): 11 s on 4 vCPUs (Intel Xeon).", "r²SCAN+U single point, 10 runs: from 15 s (16 atoms, 30 k-points, light settings) to 1.9 min (32 atoms, 15 k-points, spin-polarised, light settings) on 4 vCPUs (Intel Xeon), summing to 11 min.", "r²SCAN+U single point, 9 runs (spin-polarised): from 12 s (32 atoms, 18 k-points, light settings) to 2.2 min (32 atoms, 96 k-points) on 16 vCPUs, summing to 6.6 min.", "r²SCAN+U search for the lowest filling of the orbitals, 2 runs (spin-polarised, light settings): 35 s (32 atoms, 9 k-points) and 43 s (16 atoms, 12 k-points) on 4 vCPUs (Intel Xeon).", "r²SCAN+U relaxation (16 atoms, 45 k-points, spin-polarised, 8 steps): 43 s on 16 vCPUs (AMD EPYC).", "r²SCAN+U single point with band energies, 3 runs (32 atoms, spin-polarised): from 77 s (18 k-points, bands at 15 k-points) to 3.8 min (96 k-points, bands at 60 k-points) on 16 vCPUs (Intel Xeon), summing to 8.0 min.", "r²SCAN+U+SOC single point with band energies (32 atoms, 18 k-points, bands at 15 k-points): 8.9 min on 16 vCPUs (Intel Xeon).", "Together these used 7.3 vCPU-hours."]}}